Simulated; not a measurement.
{"formula": "Ca3CeNp2N6", "space_group": "C2/m", "property": "refractive index and optical absorption", "method": {"name": "r²SCAN by independent particles, moved to HSE06's gap, without excitons, local fields, phonons or spin–orbit coupling", "program": "dft", "known_error": "We have no test on magnets, and in our tests on 54 other crystals with direct gaps over 1.2 eV, it missed the refractive index measured below the gap by 3% on average."}, "notes": ["Spin–orbit coupling, which is left out, splits a partly filled f shell, and may change the gap and this spectrum markedly.", "The onsets share the error of HSE06's gap. We have no test on such magnets, and in our tests on four magnetic dioxides of actinides HSE06 missed the measured gap by 0.3 eV on average.", "The remaining notes are on the crystal's structure and ground state.", "A partly filled 5f shell has several states in r²SCAN, and a calculation can end in one that is up to 0.1 eV per atom above the lowest, with another gap and another ranking of the magnetic orders.", "The ground state's moments on neptunium are the spins alone, without the orbital moments that spin–orbit coupling brings. The real moments on neptunium, and their order, may be quite different, or they may vanish.", "r²SCAN puts the filled 5f levels of neptunium too high and the empty ones too low, so the real gap may be much wider than r²SCAN's.", "r²SCAN can choose the wrong magnetic order, or give one to a crystal that really has none."], "caution": "Some of these results are doubtful; see the notes after them.", "values": {"refractive_index_at_long_wavelengths": 2.95, "electronic_permittivity": 8.69, "refractive_index_at_589_nm": 2.66, "refractive_index_at_589_nm_by_polarisation": {"at 36° from c": 2.65, "at 24° from a": 2.56, "along b": 2.82}, "birefringence_at_long_wavelengths": 0.458, "birefringence_at_589_nm": 0.256, "abbe_number": null, "onset_of_direct_absorption_at_1_per_μm_eV": 1.36, "onset_above_band_gap_eV": 0.01, "onset_of_direct_absorption_at_10_per_μm_eV": 1.51, "direct_absorption_at_589_nm_per_μm": 24, "efficiency_of_an_ideal_solar_cell_0.5_μm_thick_by_direct_absorption_percent": 33.4}, "structure": {"cell": {"a": 15.328, "b": 3.538, "c": 6.996, "beta": 102.46}, "sites": [["Ca", "2a", 0, 0, 0], ["Ca", "4i", 0.3331, 0, 0.6665], ["Ce", "2c", 0, 0, 0.5], ["Np", "4i", 0.3333, 0, 0.1659], ["N", "4i", 0.1626, 0, 0.6051], ["N", "4i", 0.173, 0, 0.0652], ["N", "4i", 0.4916, 0, 0.2626]], "relaxed_in": "r²SCAN", "starting_structure": "a calculated one from the Alexandria database"}, "ground_state": {"method": "r²SCAN", "program": "dft", "energy_above_hull_meV_per_atom": 7, "magnetic_order": "antiferromagnetic"}, "notes_on_the_results": {"notes": ["Every transition is moved up by 0.84 eV, which makes the least direct gap 1.35 eV, as in HSE06. That is also its band gap.", "The transition across r²SCAN's least direct gap is weak: its Kane energy 2|p|²/m is 0.03 eV, as a mean over polarisations. That is summed over the 2 transitions within about 0.03 eV of the lowest. No transition at that point up to 3.0 eV higher has a mean Kane energy of 1 eV.", "Some polarisation reaches 1 per μm at 1.35 eV, and at 1.50 eV all of them do, a spread of 0.15 eV. The first polarisation lies along b and the last at 38° from a, 90° apart.", "Up to 8 eV, the mean ε₂, smoothed by 0.1 eV, has peaks of 7.0 at 1.9 eV, 6.2 at 3.5 eV and 6.1 at 5.2 eV.", "Light of 589 nm lies above the direct gap, so the index there is the real part of a complex one, which we haven't tested and which can change fast with the wavelength. The mean index doesn't rise from 656 nm to 486, where it is 3.08 and 2.39, so it has no Abbe number.", "Sunlight (AM1.5G) offers 34.7 mA/cm² above the band gap of 1.35 eV, of which a film 500 nm thick on a mirror, with no reflection at its front, absorbs 34.4. With only the radiative loss of a perfect absorber with that gap, a film's efficiency would be 33.4%. That is as uncertain as the absorption near the edge.", "The shift exceeds the gap that it corrects, so the strength of the absorption near the edge is uncertain. Where that absorption is strong, the index is uncertain too, even at long wavelengths. In a magnet one shift for all transitions is crude, and those within an ion's own shell, which colour many such crystals, are missing. With Np, spin–orbit coupling could lower the edge by anything from almost nothing to about 1.2 eV, and no value from this spectrum is corrected for that. If p, d or f levels of Np form a band edge, spin–orbit coupling mixes them, which can brighten a weak or forbidden transition, though not one that parity forbids, and can shrink the spread between polarisations. r²SCAN misplaces the f levels of Ce and Np, so the transitions from or to them are unreliable.", "The remaining notes are on the crystal's structure and ground state.", "Against the structure on which the magnetic orders were first compared, the lowest one's relaxation shifts atoms by up to 0.04 Å."]}, "run_times": {"this_property": ["HSE06 single point with band energies, 2 runs (24 atoms, 24 k-points, bands at 6 k-points, spin-polarised): 24 to 38 min each on 16 vCPUs.", "PBEsol+U single point, 2 runs (24 atoms, 10 k-points, spin-polarised): 41 s to 7.2 min each on 4 vCPUs (Intel Xeon).", "PBEsol+U search for the lowest filling of the orbitals (24 atoms, 10 k-points, spin-polarised, light settings): 5.8 min on 4 vCPUs (Intel Xeon).", "r²SCAN single point with independent-particle optics, 2 runs (24 atoms, 144 k-points, spin-polarised): 12 min (1 k-point for the optics, 134 empty bands) and 71 min (179 empty bands, k·p interpolation between the k-points) on 16 vCPUs (Intel Xeon).", "Together these used 40 vCPU-hours."]}}